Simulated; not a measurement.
{"formula": "Dy3ReO7", "space_group": "C222_1", "property": "orbital make-up of the electronic states", "method": {"name": "r²SCAN, with Löwdin's projections of the states", "program": "our DFT code", "known_error": "In our tests on 61 crystals, our DFT code and VASP agreed within 0.05 eV on a centre and 1 point on a share nine times in ten, but another choice of orbitals often changes a share by 10 to 60% of itself, and typically moves a centre by 0.1 eV, or by 0.3 for an early metal's d and 0.7 for a metal's p."}, "notes": ["Our DFT code projects the states on free atoms' orbitals, made orthogonal by Löwdin's method, and our own script averages over energy, so counts and shares are approximate.", "A shell's centre is the mean energy of the middle 80% of its filled states, over all its element's atoms, and its marks are the means around their 10% and 90% points. Its count includes its share of the bonds, so a formally empty shell has one too.", "What a shell has below the lowest energy that is counted, as in the 2s bands of N, O and F, is left out, so its count can be short.", "Energies are from the valence-band top, and states are counted down to −12 eV. A shell may have gaps between its marks, so its centre is a mean and needn't be a level. Weight in a distant band can pull a mark far out, and the centre too.", "The shares of the highest filled and the lowest empty state are means over any states that are degenerate with them. Those within 0.3 eV can differ, since a flatter band nearby can outweigh that state.", "The rest of the states lies in shells that aren't named, such as most elements' outer s, or in no orbital, as between the atoms. Most metals' empty p shells aren't projected on, so their neighbours' counts and shares take in part of that weight.", "The d shell of Dy is wide enough to take in part of the neighbours' states, so its weight in the filled states can be too high.", "These states are calculated without spin–orbit coupling, which would split Re 5d.", "The remaining notes are on the crystal's structure and ground state.", "Dy is calculated as trivalent, with its 4f electrons held in the core, so their moment and levels are left out. Its PAW file is pslibrary's, regenerated with an added f projector that was set by agreement with VASP.", "r²SCAN can choose the wrong magnetic order, or give one to a crystal that really has none."], "caution": "The crystal's structure or ground state is in some doubt; see the notes after the results.", "values": {"filled_shells": {"Dy 5d": {"electrons_per_atom": 1.2, "centre_eV": -4.52, "lower_mark_eV": -6.6, "upper_mark_eV": -2.9}, "Re 5d": {"electrons_per_atom": 4.3, "centre_eV": -4.75, "lower_mark_eV": -7.3, "upper_mark_eV": -0.2}, "O 2p": {"electrons_per_atom": 4.9, "centre_eV": -4.18, "lower_mark_eV": -6.6, "upper_mark_eV": -2.6}}, "shares_within_0.3_eV_of_the_valence_band_top_percent": {"Re 5d": 60, "O 2p": 33, "Dy 5d": 4, "the rest": 3}, "shares_within_0.3_eV_of_the_conduction_band_bottom_percent": {"Re 5d": 60, "O 2p": 30, "Dy 5d": 7, "the rest": 3}, "shares_of_the_highest_filled_state_percent": {"Re 5d": 58, "O 2p": 37, "Dy 5d": 2, "the rest": 3}, "shares_of_the_lowest_empty_state_percent": {"Re 5d": 63, "O 2p": 23, "Dy 5d": 11, "the rest": 3}}, "structure": {"cell": {"a": 7.481, "b": 10.454, "c": 7.38}, "sites": [["Dy", "4a", 0.0397, 0, 0], ["Dy", "8c", 0.2316, 0.2681, 0.7576], ["Re", "4a", 0.5021, 0, 0], ["O", "4b", 0, 0.1302, 0.25], ["O", "4b", 0, 0.574, 0.25], ["O", "4b", 0, 0.8635, 0.25], ["O", "8c", 0.174, 0.3703, 0.0391], ["O", "8c", 0.2034, 0.378, 0.4764]], "relaxed_in": "r²SCAN", "starting_structure": "a calculated one from the Materials Project"}, "ground_state": {"method": "r²SCAN", "program": "our DFT code", "energy_above_hull_meV_per_atom": 25, "magnetic_order_without_4f_moments": "antiferromagnetic"}, "notes_on_the_results": {"notes": ["The remaining notes are on the crystal's structure and ground state.", "Learned potentials relaxed some other structures of this formula and put them higher, and DFT didn't calculate them, so one may still be lower.", "Without a U, the gap in r²SCAN of a compound with moments on an open d shell can be several times too narrow.", "The ground state leaves out spin–orbit coupling, which is strong on Re, and can change or remove the moments, and with them the order and any gap."]}, "run_times": {"this_property": ["Our DFT code, r²SCAN single point with density of states (22 atoms, 100 k-points, 648-point k-mesh for the density of states, spin-polarised): 4.1 min on 16 vCPUs (AMD EPYC)."]}}